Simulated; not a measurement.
{"material": "ZnO with Si on 4.17% of the cation sites and compensating vacancies on 4.17% of the cation sites, stress-free", "series": ["ZnO with n Si on cation sites and n cation vacancies, in a cell of 48 formula units, stress-free: the number n changes", "ZnO with 2 X on cation sites and 2 cation vacancies, in a cell of 48 formula units, stress-free: the element X changes"], "method": "Plane-wave PAW DFT in our DFT code, with static nuclei, in a neutral periodic cell of 48 formula units, Zn44Si2O48. Structures were searched with the learned potential PET-MAD, which also proposed the steps, and relaxed on r²SCAN+rVV10's forces at the k-point (¼, ¼, ¼). Values in r²SCAN, PBEsol and LDA are each relaxed again in that functional, on its own lattice, and HSE06's are single points on the r²SCAN+rVV10 structures. Energies, gaps and charges are taken on four k-points that include Γ, after a search for lower electronic states, which also tries spin in the main method, and in the others if the gap is narrow. A gap is between the last filled and the first empty level there, a defect's included. The smooth cutoff is centred at 570 eV, or 510 eV in HSE06. The cell's size and c/a are free, and it keeps its hexagonal or cubic shape. The cations are in one fixed quasi-random arrangement. Coordinations are Hoppe's effective ones, with their weighted bond lengths. PET-MAD tried each compensating vacancy or guest anion on each site in turn, separately in each stress-free phase. The layered structure is the wurtzite's own cell, relaxed with each column's mean buckling held at zero, so it needn't be a minimum. Rock salt and zinc blende have a quasi-random arrangement of their own. Two cells' levels are lined up by the mean electrostatic potential at their O atoms. There is no vibrational, surface or interface energy.", "known_errors": ["The checks against measurements give mean differences, for r²SCAN+rVV10 unless another method is named. Our marks were set beforehand. A value's is in brackets, and changes between compositions or stresses have to be within 50% of their size, with 80% going the right way.", "The lattice constant a, against AlScN and GaScN films: 0.8% off on 13 values (mark 1%); the changes are 31% off; 9 of 9 go the right way. This met our marks.", "The ratio c/a, against AlScN, AlBN, GaScN and ZnMgO films: 0.9% off on 20 values (mark 1.5%); the changes are 33% off; 12 of 12 go the right way. This met our marks.", "The HSE06 gap, against AlScN, AlBN, AlYN and ZnMgO films: 12% off on 13 values (mark 10%); the changes are 39% off; 7 of 8 go the right way. This missed our marks.", "The dopant's share past which rock salt is lower than wurtzite, against where it first appears in films: 33% off on 4 values (mark 25%). This missed our marks. It's 49% against 35 to 40% in AlScN, 37% against 58% in ZnMgO, and 19% against 30% in AlCrN.", "Other dopants weren't checked, nor the effects of vacancies or strain.", "VASP's r²SCAN+rVV10 differs by 1% on 7 energies (of 339 meV per formula unit on average).", "In undoped crystals, on 33 energies (of 350 meV per formula unit on average), the differences from the RPA are 3% for r²SCAN+rVV10, 5% for r²SCAN, 9% for PBEsol, 6% for LDA and 4% for HSE06.", "A doped cell's stress-free phases are searched twice, the second time harder. So a lower form may remain.", "Another quasi-random arrangement of the dopants changed 36 energies between phases by 5% on average, and 27 meV per formula unit at most."], "energy_over_the_wurtzite_phase_meV_per_formula_unit": {"layered hexagonal (held flat)": {"r²SCAN+rVV10": 96.9, "r²SCAN": 108.3, "PBEsol": 105.8, "LDA": 104.5, "HSE06": 119.5, "methods_agree_on_the_sign": "yes"}, "rock salt": {"r²SCAN+rVV10": 113.9, "r²SCAN": 165.3, "PBEsol": 170.6, "LDA": 156.6, "HSE06": 216.2, "methods_agree_on_the_sign": "yes"}, "zinc blende": {"r²SCAN+rVV10": 19.3, "r²SCAN": 19.7, "PBEsol": 15.4, "LDA": 15.1, "HSE06": 24.5, "methods_agree_on_the_sign": "yes"}}, "lowest_of_these": {"r²SCAN+rVV10": "wurtzite", "r²SCAN": "wurtzite", "PBEsol": "wurtzite", "LDA": "wurtzite", "HSE06": "wurtzite"}, "changes": {"from": "ZnO, stress-free", "the layered hexagonal (held flat) phase's energy over the wurtzite phase's, in meV per formula unit": {"r²SCAN+rVV10": -10.7, "r²SCAN": -10.5, "PBEsol": -15.9, "LDA": -19.9, "HSE06": -11.7, "methods_agree_on_the_sign": "yes"}, "the rock salt phase's energy over the wurtzite phase's, in meV per formula unit": {"r²SCAN+rVV10": -37.8, "r²SCAN": -40.6, "PBEsol": -53.6, "LDA": -60.1, "HSE06": -47.2, "methods_agree_on_the_sign": "yes"}, "the zinc blende phase's energy over the wurtzite phase's, in meV per formula unit": {"r²SCAN+rVV10": 1.9, "r²SCAN": 1.7, "PBEsol": 1.4, "LDA": 1.9, "HSE06": 1.6, "methods_agree_on_the_sign": "too close to tell"}, "the wurtzite phase's gap, in eV": {"r²SCAN+rVV10": -0.05, "r²SCAN": -0.07, "PBEsol": -0.05, "LDA": -0.05, "HSE06": -0.12, "methods_agree_on_the_sign": "yes"}, "the wurtzite phase's last filled and first empty levels, in eV": {"HSE06": [0.28, 0.17]}}, "phases": {"wurtzite": {"search": "PET-MAD relaxed 263 starts, of which 188 kept this phase, and r²SCAN+rVV10 refined 18.", "r²SCAN+rVV10": {"a_A": 3.214, "c_A": 5.177, "c_over_a": 1.611, "mean_u": 0.3804, "least_and_most_buckling_of_a_column_A": [0.41, 0.81], "volume_per_cation_site_A3": 23.16, "by_element": {"Zn": {"coordination": 3.9, "bond_A": 1.962, "bader_charge_e": 1.29}, "Si": {"coordination": 3.9, "bond_A": 1.648, "bader_charge_e": 3.29}, "O": {"coordination": 3.6, "bond_A": 1.926, "bader_charge_e": -1.32}}}, "r²SCAN": {"a_A": 3.225, "c_A": 5.195}, "PBEsol": {"a_A": 3.22, "c_A": 5.196}, "LDA": {"a_A": 3.178, "c_A": 5.135}, "gap_eV": {"r²SCAN+rVV10": 1.16, "r²SCAN": 1.19, "PBEsol": 0.67, "LDA": 0.76, "HSE06": 2.45}, "lowest_sites_found": [{"what": "cation vacancy", "bonded_sites": ["O", "O", "O", "O"], "nearest_dopant_A": 3.2, "nearest_vacancy_A": 3.2}, {"what": "cation vacancy", "bonded_sites": ["O", "O", "O", "O"], "nearest_dopant_A": 3.2, "nearest_vacancy_A": 3.2}]}, "layered hexagonal (held flat)": {"r²SCAN+rVV10": {"a_A": 3.395, "c_A": 4.43, "c_over_a": 1.305, "mean_u": 0.5, "least_and_most_buckling_of_a_column_A": [0.0, 0.0], "volume_per_cation_site_A3": 22.1, "by_element": {"Zn": {"coordination": 4.4, "bond_A": 2.016, "bader_charge_e": 1.31}, "Si": {"coordination": 4.0, "bond_A": 1.693, "bader_charge_e": 3.29}, "O": {"coordination": 4.0, "bond_A": 1.981, "bader_charge_e": -1.34}}}, "r²SCAN": {"a_A": 3.401, "c_A": 4.458}, "PBEsol": {"a_A": 3.396, "c_A": 4.463}, "LDA": {"a_A": 3.356, "c_A": 4.402}, "gap_eV": {"r²SCAN+rVV10": 1.32, "r²SCAN": 1.37, "PBEsol": 0.83, "LDA": 0.95, "HSE06": 2.63}, "last_filled_and_first_empty_levels'_shifts_from_the_wurtzite_phase_eV": {"HSE06": [-0.16, 0.01]}}, "rock salt": {"search": "PET-MAD relaxed 171 starts, of which 171 kept this phase, and r²SCAN+rVV10 refined 13.", "r²SCAN+rVV10": {"a_A": 4.238, "volume_per_cation_site_A3": 19.03, "by_element": {"Zn": {"coordination": 5.8, "bond_A": 2.115, "bader_charge_e": 1.34}, "Si": {"coordination": 6.0, "bond_A": 1.819, "bader_charge_e": 3.29}, "O": {"coordination": 5.4, "bond_A": 2.088, "bader_charge_e": -1.36}}}, "r²SCAN": {"a_A": 4.251}, "PBEsol": {"a_A": 4.25}, "LDA": {"a_A": 4.198}, "gap_eV": {"r²SCAN+rVV10": 1.76, "r²SCAN": 1.74, "PBEsol": 1.07, "LDA": 1.3, "HSE06": 2.98}, "last_filled_and_first_empty_levels'_shifts_from_the_wurtzite_phase_eV": {"HSE06": [-0.25, 0.28]}, "lowest_sites_found": [{"what": "cation vacancy", "bonded_sites": ["O", "O", "O", "O", "O", "O"], "nearest_dopant_A": 4.2, "nearest_vacancy_A": 5.2}, {"what": "cation vacancy", "bonded_sites": ["O", "O", "O", "O", "O", "O"], "nearest_dopant_A": 4.2, "nearest_vacancy_A": 5.2}]}, "zinc blende": {"search": "PET-MAD relaxed 171 starts, of which 171 kept this phase, and r²SCAN+rVV10 refined 15.", "r²SCAN+rVV10": {"a_A": 4.523, "volume_per_cation_site_A3": 23.14, "by_element": {"Si": {"coordination": 3.9, "bond_A": 1.646, "bader_charge_e": 3.29}, "Zn": {"coordination": 3.9, "bond_A": 1.961, "bader_charge_e": 1.28}, "O": {"coordination": 3.6, "bond_A": 1.925, "bader_charge_e": -1.31}}}, "r²SCAN": {"a_A": 4.539}, "PBEsol": {"a_A": 4.534}, "LDA": {"a_A": 4.477}, "gap_eV": {"r²SCAN+rVV10": 0.99, "r²SCAN": 1.02, "PBEsol": 0.53, "LDA": 0.61, "HSE06": 2.22}, "last_filled_and_first_empty_levels'_shifts_from_the_wurtzite_phase_eV": {"HSE06": [0.1, -0.14]}, "lowest_sites_found": [{"what": "cation vacancy", "bonded_sites": ["O", "O", "O", "O"], "nearest_dopant_A": 3.2, "nearest_vacancy_A": 3.2}, {"what": "cation vacancy", "bonded_sites": ["O", "O", "O", "O"], "nearest_dopant_A": 3.2, "nearest_vacancy_A": 3.2}]}}, "r²SCAN+rVV10_structure_of_the_wurtzite_phase": {"cell_A": [[9.642, 0.0, 0.0], [0.0, 11.134, 0.0], [0.0, 0.0, 10.354]], "fractional_positions": {"Zn": "0.0000 0.9972 0.0052; 0.1679 0.2481 0.0055; 0.9987 0.1630 0.2471; 0.1724 0.4194 0.2524; 0.9926 0.0001 0.5005; 0.1577 0.2502 0.5023; 0.9962 0.1654 0.7550; 0.1651 0.4164 0.7522; 0.0020 0.4998 0.0010; 0.1700 0.7526 0.0011; 0.0085 0.6672 0.2542; 0.1768 0.9184 0.2508; 0.0036 0.5047 0.5005; 0.1778 0.7500 0.5034; 0.9984 0.6683 0.7510; 0.1615 0.9171 0.7514; 0.3387 0.9979 0.0053; 0.4998 0.2485 0.0015; 0.3377 0.1626 0.2483; 0.4983 0.4202 0.2502; 0.5009 0.2477 0.4998; 0.3306 0.1712 0.7519; 0.5001 0.4172 0.7506; 0.3336 0.5020 0.0000; 0.5042 0.7536 0.9958; 0.3476 0.6747 0.2556; 0.3351 0.5050 0.5025; 0.3351 0.6677 0.7483; 0.5004 0.9123 0.7354; 0.6612 0.9984 0.0013; 0.8311 0.2483 0.0011; 0.6651 0.1611 0.2486; 0.8416 0.4157 0.2545; 0.6550 0.9940 0.4902; 0.8306 0.2501 0.5002; 0.6653 0.1653 0.7484; 0.8330 0.4175 0.7494; 0.6680 0.5008 0.9952; 0.8327 0.7496 0.9945; 0.8239 0.9158 0.2489; 0.6634 0.5014 0.4974; 0.8265 0.7479 0.4985; 0.6599 0.6681 0.7441; 0.8279 0.9159 0.7489", "Si": "0.3318 0.0037 0.5038; 0.6717 0.6611 0.2461", "O": "0.9998 0.9917 0.1965; 0.1679 0.2508 0.1963; 0.9964 0.1644 0.4381; 0.1675 0.4138 0.4425; 0.9964 0.9999 0.6890; 0.1620 0.2491 0.6913; 0.0001 0.1648 0.9449; 0.1676 0.4147 0.9423; 0.0032 0.5026 0.1915; 0.1712 0.7520 0.1922; 0.0018 0.6740 0.4419; 0.1878 0.9337 0.4531; 0.9999 0.5016 0.6909; 0.1647 0.7521 0.6917; 0.0018 0.6677 0.9428; 0.1678 0.9189 0.9378; 0.3275 0.0052 0.1870; 0.5008 0.2546 0.1929; 0.3252 0.1474 0.4528; 0.4985 0.4133 0.4391; 0.3227 0.0065 0.6664; 0.4973 0.2499 0.6884; 0.3334 0.1662 0.9383; 0.5019 0.4165 0.9420; 0.3362 0.5039 0.1891; 0.5321 0.7202 0.1867; 0.3240 0.6612 0.4350; 0.4708 0.9413 0.4616; 0.3318 0.4981 0.6929; 0.4969 0.7484 0.6965; 0.3351 0.6684 0.9429; 0.4983 0.9175 0.9291; 0.6752 0.0036 0.1833; 0.8330 0.2533 0.1911; 0.6655 0.1664 0.4391; 0.8353 0.4184 0.4426; 0.6658 0.0013 0.6843; 0.8326 0.2505 0.6905; 0.6654 0.1672 0.9375; 0.8345 0.4165 0.9411; 0.6753 0.5174 0.1946; 0.8134 0.7333 0.1933; 0.6837 0.6554 0.4026; 0.8294 0.9143 0.4388; 0.6664 0.4995 0.6856; 0.8311 0.7486 0.6864; 0.6696 0.6651 0.9364; 0.8337 0.9154 0.9393"}}, "run_times": ["one phase's search with PET-MAD, and its r²SCAN+rVV10 relaxations in our DFT code, 6 runs (94 atoms): 561 to 1,967 s each on 8 vCPUs (AMD EPYC 9755, Intel Xeon, Intel Xeon 6975P-C).", "one route's r²SCAN+rVV10 relaxations and elastic bands in our DFT code, with starts and steps from PET-MAD (94 atoms): 672 s on 8 vCPUs (AMD EPYC 9755).", "r²SCAN+rVV10 single points in our DFT code, with a search for lower electronic states and Bader charges (94 atoms): 745 s on 8 vCPUs (AMD EPYC 9755).", "the phases, bands and saddle relaxed again in r²SCAN, in our DFT code, with steps from PET-MAD (94 atoms): 834 s on 8 vCPUs (AMD EPYC 9755).", "r²SCAN single points in our DFT code, with a search for lower electronic states (94 atoms): 161 s on 8 vCPUs (AMD EPYC 9755).", "the phases, bands and saddle relaxed again in PBEsol, in our DFT code, with steps from PET-MAD (94 atoms): 574 s on 8 vCPUs (AMD EPYC 9755).", "PBEsol single points in our DFT code, with a search for lower electronic states (94 atoms): 306 s on 8 vCPUs (AMD EPYC 9755).", "the phases, bands and saddle relaxed again in LDA, in our DFT code, with steps from PET-MAD (94 atoms): 508 s on 8 vCPUs (AMD EPYC 9755).", "LDA single points in our DFT code, with a search for lower electronic states (94 atoms): 254 s on 8 vCPUs (AMD EPYC 9755).", "HSE06 single points in our DFT code, with a search for lower electronic states (94 atoms): 40 s on one H100."]}